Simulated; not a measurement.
{"formula": "CaZn5", "space_group": "P6/mmm", "property": "surface energy and work function", "of": {"face": "(1 0 -1 1)", "terminations": ["Zn, with Zn at 0.52 Å and Zn at 1.03 Å beneath it as cut", "CaZn2, with Zn at 1.03 Å beneath it as cut"]}, "method": {"name": "r²SCAN on a slab", "program": "dft", "known_error": "In our r²SCAN tests, work functions were 0.2 eV too low on average and up to 0.7 (37 faces of 16 crystals), and five elements' mean surface energies within 21% of measurement; compounds' are untested."}, "notes": ["The surface stress is rough: in our test on one face of a metal, it went from 0.8 to 1.9 N/m with the mesh and the thickness.", "The cut breaks 27.2 Ca–Zn (3.07 to 3.38 Å) and 27.2 Zn–Zn (2.59 to 3.07 Å) bonds per nm², for the two new faces together.", "The slab's two sides differ, so its energy and stress are their means, and any pair of numbers is in the order of the terminations.", "The slab is bare and stoichiometric. A learned potential (PET-OMat) chose its cut and starting positions, from which r²SCAN relaxed it, with its middle held. A reconstruction may have been missed, and no other thickness was tried."], "values": {"mean_surface_energy_J_per_m2": 1.16, "work_function_eV": [4.26, 3.43], "mean_tensile_surface_stress_averaged_over_directions_N_per_m": 1.2, "outer_atoms_move_out_from_slab_middle_A": [{"Zn": -0.1}, {"Zn": -0.07, "Ca": -0.02}]}, "structure": {"cell": {"a": 5.317, "c": 4.169}, "sites": [["Ca", "1a", 0, 0, 0], ["Zn", "2c", "1/3", "2/3", 0], ["Zn", "3g", 0.5, 0, 0.5]], "relaxed_in": "r²SCAN", "starting_structure": "a calculated one from the Materials Project", "slab": {"atoms": 30, "thickness_A": 15.5, "surface_cell": {"a": 5.32, "b": 6.76, "gamma": 66.8}}}, "ground_state": {"method": "r²SCAN", "program": "dft", "energy_above_hull_meV_per_atom": 0, "magnetic_order": "none"}, "notes_on_the_results": {"notes": ["Another cut of this face gives 1.14 J/m², as the mean of its two sides.", "Another cut of this face gives 1.16 J/m²."]}, "run_times": {"this_property": ["The learned potential PET-OMat, first guess at the structure, which DFT may not use (6 atoms): 11 s on 4 vCPUs (AMD EPYC).", "The learned potential PET-OMat, screening and relaxations of candidate slabs, 4 runs (at most 112 atoms): from 30 s (1 face) to 2.6 min (12 faces) on 16 vCPUs, summing to 5.0 min.", "r²SCAN relaxation in a fixed cell, 7 runs (cell with vacuum): from 18 s (24 atoms, 49 k-points, 4 steps) to 2.5 min (60 atoms, 24 k-points, 4 steps) on 16 vCPUs (AMD EPYC), summing to 7.1 min.", "r²SCAN single point, 9 runs: from 15 s (24 atoms, 121 k-points, cell with vacuum) to 3.3 min (60 atoms, 48 k-points, cell with vacuum) on 16 vCPUs (AMD EPYC), summing to 10 min.", "r²SCAN single point, 3 runs (6 atoms): from 16 s (1,936 k-points) to 53 s (2,541 k-points) on 4 vCPUs (AMD EPYC), summing to 1.8 min.", "Together these used 6.1 vCPU-hours.", "These runs were for 7 cuts of its faces together."]}}